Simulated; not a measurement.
{"formula": "VCrIr6", "space_group": "P-6m2", "property": "magnetic moments under pressure", "method": {"name": "r²SCAN, from cells of slightly less and more volume with the shape and atoms relaxed, at 0 K", "program": "dft", "known_error": "In our tests of r²SCAN on three strongly magnetic metals, the net moment's fall with pressure was within 12% of the measured one in two of them, but three times too small in YFe₂, and in 29 crystals whose d ln m/d ln V was 1 or more, another meta-GGA found no magnetic order in half, and typically differed by a factor of two in the rest."}, "notes": ["The values leave out spin–orbit coupling.", "The remaining notes are on the crystal's structure and ground state.", "r²SCAN puts the magnetic metals Cr, Fe and Co too low in energy beside many of their compounds, so one that has been made can seem unstable, most of all where that element is among its competing phases.", "r²SCAN can give a metal moments that are too large, or that the real one lacks, and can choose the wrong order."], "values": {"log_moment_slope_with_log_volume": 3.83, "hydrostatic_bulk_modulus_GPa": 326}, "structure": {"cell": {"a": 5.422, "c": 4.314}, "sites": [["V", "1a", 0, 0, 0], ["Cr", "1d", "1/3", "2/3", 0.5], ["Ir", "3j", 0.4975, 0.5025, 0], ["Ir", "3k", 0.8339, 0.1661, 0.5]], "relaxed_in": "r²SCAN", "starting_structure": "a calculated one from the Open Quantum Materials Database"}, "ground_state": {"method": "r²SCAN", "program": "dft", "energy_above_hull_meV_per_atom": 25, "magnetic_order": "antiferromagnetic"}, "notes_on_the_results": {"notes": ["With 2% less and more volume (steps of 0.02 in ln V), and the shape and atoms relaxed, in the same magnetic order, the pressure changes by +6.84 and −6.19 GPa, which is a bulk modulus of 326 GPa. Each 1% of volume changes a by 0.34% and c by 0.32%.", "The integral of the spin density's size, which is 0.34 μB per atom, changes by −7.98% when squeezed and by +7.34% when stretched, so d ln m/d ln V is 3.83."]}, "run_times": {"this_property": ["r²SCAN relaxation in a fixed cell, 5 runs (16 atoms, 486 k-points, spin-polarised): from 46 s to 69 s (both of those: 2 steps) on 16 vCPUs (AMD EPYC), summing to 5.0 min."]}}